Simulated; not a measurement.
{"formula": "SmRu2CP", "space_group": "Cmcm", "property": "Mössbauer parameters", "of": {"nucleus": "99Ru"}, "method": {"name": "r²SCAN", "program": "our DFT code", "known_error": "In our tests its isomer shifts missed 11 measured ones by 0.06 mm/s on average, of a range of 1.9."}, "notes": ["The parameters are for atoms at rest. Velocities are for the γ ray of 89.4 keV. The coupling is eQVzz, for the excited level's tabulated quadrupole moment Q of +231 mb (Stone, IAEA, INDC(NDS)-0833, 2021).", "The isomer shift is against Ru metal, from the density at the nucleus by a straight line that is fitted to the measured shifts of 11 sites. Four of those are complex ions, which we calculated in salts of our own choice. We haven't compared this nucleus's calculated couplings with measured ones. Any hyperfine field from the 4f moments of Sm is left out.", "Where the asymmetry is near 1, the signs and Vzz's axis say little.", "The remaining notes are on the crystal's structure and ground state.", "Sm is calculated as trivalent, with its 4f electrons held in the core, so their moment and levels are left out. Its PAW file is pslibrary's, regenerated with an added f projector that was set by agreement with VASP."], "values": {"sites": {"Ru": {"isomer_shift_mm_per_s": -0.27, "quadrupole_coupling_mm_per_s": 0.38, "Vzz_1e21_V_per_m2": 4.92, "asymmetry": 0.85, "Vzz_axis": "towards a neighbouring C"}}}, "structure": {"cell": {"a": 3.846, "b": 10.932, "c": 7.087}, "sites": [["Sm", "4c", 0, 0.454, 0.25], ["Ru", "8f", 0, 0.1663, 0.0541], ["C", "4a", 0, 0, 0], ["P", "4c", 0, 0.7301, 0.25]], "relaxed_in": "r²SCAN", "starting_structure": "a calculated one from the Materials Project"}, "ground_state": {"method": "r²SCAN", "program": "our DFT code", "energy_above_hull_meV_per_atom": 0, "magnetic_order_without_4f_moments": "none"}, "notes_on_the_results": {"notes": ["By Löwdin's projections, Ru's d orbitals hold 7.30 electrons, and dxy + dx²−y² − (dxz + dyz)/2 − dz² is +0.37, with z along the axis of Vzz. These counts move charge from anions to cations, so they compare only between sites with like neighbours, and to about 0.03 electron. A positive imbalance makes Vzz more positive, but uneven p orbitals, which aren't counted, often outweigh it."]}, "run_times": {"this_property": ["Our DFT code, r²SCAN single point with electric field gradients, 2 runs (10 atoms): 11 s (1,344 k-points) and 22 s (2,688 k-points) on 16 vCPUs (AMD EPYC).", "Our DFT code, r²SCAN single point (10 atoms, 600 k-points): 30 s on 4 vCPUs (AMD EPYC).", "Together these used 11 vCPU-minutes."]}}